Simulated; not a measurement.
{"formula": "C28H18N4O8Zn2", "space_group": "P-1", "property": "electric field gradients and quadrupole couplings", "method": {"name": "r²SCAN+rVV10", "program": "dft", "known_error": "In our tests on 74 crystals, 83 quadrupole couplings of various elements lay typically 10% from the measured ones, and within 25% four times in five, though small ones can be far off."}, "notes": ["The gradients are for atoms at rest. Vzz is the tensor's principal value of largest size. A coupling is the size of eQVzz/h, for the isotope's tabulated quadrupole moment Q (Stone, IAEA, INDC(NDS)-0833, 2021). A site's number counts its element's sites in the structure's order.", "Our tests had no ²H, and no ¹⁴N in a molecule. Where water or a CH₃, NH₃ or NH₄ group turns, a measured coupling is an average, and can be far smaller.", "The remaining notes are on the crystal's structure and ground state.", "The gap in r²SCAN+rVV10 is typically 20 to 30% too narrow, by our tests."], "caution": "Some of these results are doubtful; see the notes after them.", "structure": {"cell": {"a": 6.819, "b": 7.953, "c": 11.539, "alpha": 100.33, "beta": 96.25, "gamma": 97.45}, "sites": [["N", "2i", 0.1418, 0.394, 0.3458], ["N", "2i", 0.1293, 0.5855, 0.7683], ["H", "2i", 0.0732, 0.641, 0.3168], ["H", "2i", 0.0958, 0.1163, 0.33], ["H", "2i", 0.0717, 0.7348, 0.0709], ["H", "2i", 0.1356, 0.9965, 0.4838], ["H", "2i", 0.204, 0.6407, 0.5383], ["H", "2i", 0.244, 0.8571, 0.8132], ["H", "2i", 0.2852, 0.8494, 0.3144], ["H", "2i", 0.3345, -0.0061, 0.1056], ["H", "2i", 0.479, 0.2642, 0.3242], ["Zn", "2i", 0.342, 0.4881, 0.853], ["C", "2i", 0.0336, 0.5026, 0.2994], ["C", "2i", 0.0414, 0.2276, 0.3054], ["C", "2i", 0.0413, 0.8518, 0.0413], ["C", "2i", 0.1269, 0.7574, 0.7646], ["C", "2i", 0.1467, 0.144, 0.0187], ["C", "2i", 0.1876, -0.0045, 0.0597], ["C", "2i", 0.3008, 0.3009, 0.0432], ["C", "2i", 0.2953, 0.998, 0.4908], ["C", "2i", 0.324, 0.4463, 0.4243], ["C", "2i", 0.3342, 0.5799, 0.5217], ["C", "2i", 0.3262, 0.1899, 0.6911], ["C", "2i", 0.3784, 0.9151, 0.3961], ["C", "2i", 0.416, 0.0848, 0.5951], ["C", "2i", 0.4885, 0.3656, 0.4019], ["O", "2i", 0.1429, 0.1718, 0.6907], ["O", "2i", 0.2643, 0.4319, 1.0012], ["O", "2i", 0.4614, 0.2976, 0.1084], ["O", "2i", 0.4536, 0.301, 0.7674]], "relaxed_in": "r²SCAN+rVV10", "starting_structure": "a measured one from the Crystallography Open Database"}, "values": {"sites": {"N1": {"Vzz_1e21_V_per_m2": -4.76, "asymmetry": 0.18, "Vzz_axis": "at 88° to its shortest bond (to C)", "isotope": "14N", "quadrupole_coupling_size_MHz": 2.35, "highest_NQR_line_MHz": 1.87}, "N2": {"Vzz_1e21_V_per_m2": -4.44, "asymmetry": 0.6, "Vzz_axis": "at 52° to its shortest bond (to C)", "isotope": "14N", "quadrupole_coupling_size_MHz": 2.19, "highest_NQR_line_MHz": 1.97}, "H1": {"Vzz_1e21_V_per_m2": 2.89, "asymmetry": 0.09, "isotope": "2H", "quadrupole_coupling_size_MHz": 0.2, "highest_NQR_line_MHz": 0.154}, "H2": {"Vzz_1e21_V_per_m2": 2.98, "asymmetry": 0.08, "isotope": "2H", "quadrupole_coupling_size_MHz": 0.206, "highest_NQR_line_MHz": 0.158}, "H3": {"Vzz_1e21_V_per_m2": 2.83, "asymmetry": 0.04, "isotope": "2H", "quadrupole_coupling_size_MHz": 0.196, "highest_NQR_line_MHz": 0.149}, "H4": {"Vzz_1e21_V_per_m2": 2.91, "asymmetry": 0.02, "isotope": "2H", "quadrupole_coupling_size_MHz": 0.201, "highest_NQR_line_MHz": 0.152}, "H5": {"Vzz_1e21_V_per_m2": 2.86, "asymmetry": 0.06, "isotope": "2H", "quadrupole_coupling_size_MHz": 0.197, "highest_NQR_line_MHz": 0.151}, "H6": {"Vzz_1e21_V_per_m2": 2.97, "asymmetry": 0.07, "isotope": "2H", "quadrupole_coupling_size_MHz": 0.205, "highest_NQR_line_MHz": 0.158}, "H7": {"Vzz_1e21_V_per_m2": 2.87, "asymmetry": 0.03, "isotope": "2H", "quadrupole_coupling_size_MHz": 0.199, "highest_NQR_line_MHz": 0.151}, "H8": {"Vzz_1e21_V_per_m2": 2.88, "asymmetry": 0.04, "isotope": "2H", "quadrupole_coupling_size_MHz": 0.199, "highest_NQR_line_MHz": 0.151}, "H9": {"Vzz_1e21_V_per_m2": 2.84, "asymmetry": 0.08, "isotope": "2H", "quadrupole_coupling_size_MHz": 0.196, "highest_NQR_line_MHz": 0.151}, "Zn": {"Vzz_1e21_V_per_m2": -4.04, "asymmetry": 0.47, "isotope": "67Zn", "quadrupole_coupling_size_MHz": 11.9, "highest_NQR_line_MHz": 3.43}, "C1": {"Vzz_1e21_V_per_m2": -2.28, "asymmetry": 0.11}, "C2": {"Vzz_1e21_V_per_m2": -2.68, "asymmetry": 0.6}, "C3": {"Vzz_1e21_V_per_m2": 3.46, "asymmetry": 0.1}, "C4": {"Vzz_1e21_V_per_m2": -2.22, "asymmetry": 0.07}, "C5": {"Vzz_1e21_V_per_m2": 2.55, "asymmetry": 0.53}, "C6": {"Vzz_1e21_V_per_m2": 3.28, "asymmetry": 0.11}, "C7": {"Vzz_1e21_V_per_m2": 3.98, "asymmetry": 0.46}, "C8": {"Vzz_1e21_V_per_m2": 3.28, "asymmetry": 0.04}, "C9": {"Vzz_1e21_V_per_m2": -2.98, "asymmetry": 0.45}, "C10": {"Vzz_1e21_V_per_m2": 2.63, "asymmetry": 0.17}, "C11": {"Vzz_1e21_V_per_m2": 3.62, "asymmetry": 0.42}, "C12": {"Vzz_1e21_V_per_m2": 3.22, "asymmetry": 0.08}, "C13": {"Vzz_1e21_V_per_m2": 2.79, "asymmetry": 0.37}, "C14": {"Vzz_1e21_V_per_m2": 2.74, "asymmetry": 0.17}, "O1": {"Vzz_1e21_V_per_m2": -13.8, "asymmetry": 0.26, "isotope": "17O", "quadrupole_coupling_size_MHz": 8.52, "highest_NQR_line_MHz": 2.52}, "O2": {"Vzz_1e21_V_per_m2": -14.7, "asymmetry": 0.57, "isotope": "17O", "quadrupole_coupling_size_MHz": 9.09, "highest_NQR_line_MHz": 2.58}, "O3": {"Vzz_1e21_V_per_m2": -10.8, "asymmetry": 0.81, "isotope": "17O", "quadrupole_coupling_size_MHz": 6.7, "highest_NQR_line_MHz": 1.83}, "O4": {"Vzz_1e21_V_per_m2": 10.9, "asymmetry": 0.85, "isotope": "17O", "quadrupole_coupling_size_MHz": 6.72, "highest_NQR_line_MHz": 1.82}}}, "ground_state": {"method": "r²SCAN+rVV10", "program": "dft", "energy_above_hull_meV_per_atom": 201, "magnetic_order": "none"}, "notes_on_the_results": {"notes": ["By Löwdin's projections, N1's p orbital along the axis of Vzz holds 1.46 electrons, and the two across it 1.20 each on average; N2's p orbital along the axis of Vzz holds 1.55 electrons, and the two across it 1.25 each on average. These counts move charge from anions to cations, so they compare only between sites with like neighbours, and to about 0.03 electron. In our tests such counts followed large changes of a gradient, but not always those of about 10%.", "Where the asymmetry is near 1, Vzz's sign and axis say little.", "The remaining notes are on the crystal's structure and ground state.", "Its volume ends 5% smaller than in the measured structure from which it began."]}, "run_times": {"this_property": ["r²SCAN+rVV10 single point with electric field gradients (60 atoms, 72 k-points): 30 s on 16 vCPUs (AMD EPYC).", "r²SCAN+rVV10 single point (60 atoms, 72 k-points): 59 s on 16 vCPUs (AMD EPYC).", "Together these used 24 vCPU-minutes."]}}